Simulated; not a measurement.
{"formula": "In4SeS5", "space_group": "Pmmn", "property": "effective masses", "method": {"name": "r²SCAN+rVV10 without spin–orbit coupling or phonons, as the bare bands' conductivity masses, averaged over each edge's carriers at 300 K", "program": "The DFT code and BoltzTraP2 26.3.1", "known_error": "In our tests against HSE06 with spin–orbit coupling, r²SCAN's mean masses were 8% off for the electrons of 12 semiconductors and 13% off for the holes of nine, which were mostly too light."}, "notes": ["A carrier's mass is the harmonic mean over directions.", "The distance to the next band is the least at one k-point, among the states within 0.1 eV of the edge."], "caution": "The crystal's structure or ground state is in some doubt; see the notes after the results.", "values": {"electron_mass_mₑ": 0.15, "electron_masses_by_direction_mₑ": {"along b": 0.14, "along c": 0.15, "along a": 0.16}, "electron_density_of_states_mass_mₑ": 0.14, "effective_density_of_conduction_states_at_300_K_per_cm3": 1.3e+18, "conduction_bottom_at": "Γ", "distance_to_the_next_conduction_band_eV": 1.25, "hole_mass_mₑ": 0.99, "hole_masses_by_direction_mₑ": {"along b": 0.41, "along c": 2.5, "along a": 5.2}, "hole_density_of_states_mass_mₑ": 2.0, "effective_density_of_valence_states_at_300_K_per_cm3": 7.3e+19, "valence_top_at": "Γ", "distance_to_the_next_valence_band_eV": 0.04}, "structure": {"origin_choice": 2, "cell": {"a": 7.76, "b": 10.235, "c": 6.12}, "sites": [["In", "4e", 0.25, 0.5095, 0.0135], ["In", "4f", 0.0015, 0.25, 0.5058], ["Se", "2a", 0.25, 0.25, 0.7854], ["S", "2b", 0.25, 0.75, 0.2382], ["S", "8g", 0.004, 0.5639, 0.7522]], "relaxed_in": "r²SCAN+rVV10", "starting_structure": "a calculated one from the Alexandria database"}, "ground_state": {"method": "r²SCAN+rVV10", "program": "dft", "energy_above_hull_meV_per_atom": 69, "magnetic_order": "none"}, "notes_on_the_results": {"notes": ["The remaining notes are on the crystal's structure and ground state.", "At its size, the gap in r²SCAN+rVV10 is typically 20 to 40% too narrow, by our tests, and can be under half the real one."]}, "run_times": {"this_property": ["r²SCAN+rVV10 single point with band energies, 6 runs (20 atoms, 48 k-points): from 14 s (bands at 30 k-points) to 33 s (bands at 320 k-points) on 16 vCPUs (AMD EPYC), summing to 2.5 min.", "BoltzTraP2, band interpolation and Boltzmann transport (20 atoms, 5 bands, 583 irreducible k-points): 13 s on 4 vCPUs (AMD EPYC).", "Together these used 40 vCPU-minutes."]}}